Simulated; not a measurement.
{"formula": "Ce3Ni13B2", "space_group": "P6/mmm", "property": "plasma frequency and Fermi velocity", "method": {"name": "r²SCAN", "program": "The DFT code and BoltzTraP2 26.3.1", "known_error": "In our tests on 28 metals, its plasma frequencies missed the measured ones by 13% in the median and were mostly too high, most of all in the magnets Fe and FeSn, at 1.7 and 2.6 times the measured."}, "notes": ["BoltzTraP2 interpolated the bands from 200 irreducible k-points. The sums over the Fermi surface are at 300 K, without spin–orbit coupling. The plasma frequency is Drude's, unscreened. All electrons are taken to have one mean free path λ, which isn't calculated. Correlations that make electrons heavier are left out.", "These are the figures of the magnetic order that is given, and can change much with that order.", "Where Ce's 4f states lie at the Fermi level, their correlation can make the real velocity and plasma frequency far lower.", "The remaining notes are on the crystal's structure and ground state.", "r²SCAN leaves the 4f electron of trivalent Ce at the Fermi level, which can make an insulator a metal. A partly filled 4f shell has several states in r²SCAN, and a calculation can end in one that is up to 0.1 eV per atom above the lowest."], "caution": "The crystal's structure or ground state is in some doubt; see the notes after the results.", "values": {"plasma_frequency_eV": 2.39, "rms_fermi_velocity_1e5_m_per_s": 1.84, "resistivity_times_mean_free_path_1e-16_ohm_m2": 17.8, "lowest_plasma_frequency_eV": 1.95, "highest_plasma_frequency_eV": 3.09, "resistivity_times_mean_free_path_along_best_axis_1e-16_ohm_m2": 11.2, "resistivity_times_mean_free_path_along_worst_axis_1e-16_ohm_m2": 25.0, "spin_polarisation_of_current_percent": -22}, "structure": {"cell": {"a": 4.916, "c": 10.931}, "sites": [["Ce", "1a", 0, 0, 0], ["Ce", "2e", 0, 0, 0.3322], ["Ni", "3g", 0.5, 0, 0.5], ["Ni", "4h", "1/3", "2/3", 0.3183], ["Ni", "6i", 0.5, 0, 0.1333], ["B", "2c", "1/3", "2/3", 0]], "relaxed_in": "r²SCAN", "starting_structure": "a calculated one from the Materials Project"}, "ground_state": {"method": "r²SCAN", "program": "dft", "energy_above_hull_meV_per_atom": 10, "magnetic_order": "ferrimagnetic", "kind_of_order_is_decided_in_this_method": false}, "notes_on_the_results": {"notes": ["The plasma frequency is 1.95 eV in the ab plane and 3.09 along c, with a root mean square of 2.39.", "The resistivity times λ is 25.0 × 10⁻¹⁶ Ω m² in the ab plane and 11.2 along c, with a harmonic mean of 17.8.", "The mean plasma frequency is 1.49 eV for the majority spin and 1.87 eV for the minority spin, which add in squares. In these sums the two spins have 0.53 and 0.29 states per eV and atom, with root-mean-square velocities of 1.43 and 2.42 × 10⁵ m/s. With one relaxation time, the current's spin polarisation is 22%, in favour of the minority spin.", "The remaining notes are on the crystal's structure and ground state.", "DFT often gives a metal weak moments that the real one lacks, so this one's may not be real."]}, "run_times": {"this_property": ["r²SCAN single point with band energies, 7 runs (18 atoms, 600 k-points, spin-polarised): from 36 s (bands at 42 k-points) to 76 s (bands at 200 k-points) on 16 vCPUs, summing to 7.6 min.", "BoltzTraP2, band interpolation and Boltzmann transport, 3 runs (18 atoms): from 6 s (32 bands, 42 irreducible k-points) to 9 s (33 bands, 200 irreducible k-points) on 4 vCPUs (Intel Xeon), summing to 21 s.", "Together these used 2.0 vCPU-hours."]}}